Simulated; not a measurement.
{"formula": "Ba2ZnTeO6", "space_group": "Fm-3m", "property": "Seebeck coefficient against doping and temperature", "of": {"carriers": "electrons"}, "method": {"name": "Boltzmann equation at a constant relaxation time, on HSE06's bands with spin–orbit coupling, as our own script fitted them to its levels and r²SCAN's", "program": "The DFT code and BoltzTraP2 26.3.1"}, "notes": ["BoltzTraP2 interpolated the bands from 71 k-points that symmetry leaves distinct, and misses further points near the edges by about 1 meV.", "Each mass is that of one parabolic band with as many electrons and the same conductivity or Seebeck coefficient.", "While one sign of carrier conducts, the coefficient depends on how the relaxation time changes with energy, and not on its length. The second set of values has scattering in proportion to the density of states, which in doped crystals missed measurements by more, nearly always falling short, and sometimes had the wrong sign.", "The highest power factor is sought among the dopings of 10¹⁷ to 10²¹ per cm³ that give the coefficient the carriers' own sign, and leave the Fermi level within 0.5 eV of the gap.", "Doping only moves the Fermi level in the static crystal's bands, which is crude at 10²¹ per cm³. Phonon drag and polarons are left out, and whether the crystal can be so doped or so heated isn't calculated.", "The remaining notes are on the crystal's structure and ground state.", "The gap of an oxide of Zn, Cd, In or tetravalent Sn in r²SCAN is often half the real one."], "caution": "Some of these results are doubtful; see the notes after them.", "values": {"net_doping_per_cm3": [1e+18, 1e+19, 1e+20, 1e+21], "seebeck_coefficient_microvolt_per_K": {"300 K": [-317, -138, -36, null], "600 K": [-406, -216, -71, null], "900 K": [-460, -266, -102, null]}, "seebeck_coefficient_with_scattering_by_density_of_states_microvolt_per_K": {"300 K": [-269, -102, -21, null], "600 K": [-358, -171, -43, null], "900 K": [-410, -218, -65, null]}, "conductivity_over_relaxation_time_1e18_per_ohm_m_s": {"300 K": [0.11, 1.1, 9.9, null], "600 K": [0.11, 1.1, 9.8, null], "900 K": [0.1, 1.0, 9.6, null]}, "fermi_level_above_the_conduction_band_bottom_eV": {"300 K": [-0.03, 0.06, 0.29, null], "600 K": [-0.11, 0.02, 0.29, null], "900 K": [-0.22, -0.03, 0.27, null]}, "conductivity_mass_in_electron_masses": {"300 K": [0.26, 0.26, 0.29, null], "600 K": [0.26, 0.27, 0.29, null], "900 K": [0.27, 0.27, 0.29, null]}, "seebeck_mass_in_electron_masses": {"300 K": [0.25, 0.25, 0.26, null], "600 K": [0.25, 0.26, 0.26, null], "900 K": [0.26, 0.26, 0.27, null]}, "highest_power_factor_over_relaxation_time_1e10_W_per_m_K2_s": {"300 K": 2.1, "600 K": 5.8, "900 K": 10}, "doping_at_that_power_factor_per_cm3": {"300 K": 1e+19, "600 K": 3e+19, "900 K": 6e+19}, "seebeck_coefficient_at_that_power_factor_microvolt_per_K": {"300 K": -133, "600 K": -133, "900 K": -134}, "gap_of_these_bands_eV": 2.62}, "structure": {"cell": {"a": 8.148}, "sites": [["Ba", "8c", 0.25, 0.25, 0.25], ["Zn", "4a", 0, 0, 0], ["Te", "4b", 0.5, 0.5, 0.5], ["O", "24e", 0.2617, 0, 0]], "relaxed_in": "r²SCAN", "starting_structure": "a calculated one from the Materials Project"}, "ground_state": {"method": "r²SCAN", "program": "dft", "energy_above_hull_meV_per_atom": 0, "magnetic_order": "none"}, "notes_on_the_results": {"notes": ["The bands are r²SCAN's, corrected by a fit to HSE06's own levels at 52 k-points. Near the edges the fit misses a point that is left out of it by about 4 meV, on average.", "The bands have a gap of 2.62 eV, against a gap of 1.56 eV in r²SCAN with spin–orbit coupling.", "Within 0.3 eV of their bottom, the conduction bands have minima at Γ (one valley).", "A null Seebeck coefficient at one doping is where the Fermi level would lie over 0.5 eV beyond the gap, which wasn't calculated."], "on_the_method": {"known_error": "In our only tests with gaps over 1 eV in r²SCAN, on three oxides and TiCoSb, whose gaps reach 2.2 eV, it fell short of all 14 measured coefficients, typically by a third."}}, "run_times": {"this_property": ["r²SCAN+SOC single point with band energies, 3 runs (10 atoms, 4×4×4 k-mesh): from 13 s (bands at 10 k-points) to 17 s (bands at 20 k-points) on 4 vCPUs (AMD EPYC), summing to 43 s.", "r²SCAN+SOC single point with band energies (10 atoms, 4×4×4 k-mesh, bands at 72 k-points): 13 s on 16 vCPUs (AMD EPYC).", "Gaussian-process model of a hybrid's correction to the bands, 3 runs: 1 to 2 s each on 4 vCPUs (Intel Xeon), summing to 5 s.", "HSE06+SOC single point with band energies, 2 runs (10 atoms, 3×3×3 k-mesh, light settings): 47 s (bands at 20 k-points) and 82 s (bands at 28 k-points) on 16 vCPUs (AMD EPYC).", "BoltzTraP2, band interpolation and Boltzmann transport (10 atoms, 10 bands, 71 irreducible k-points): 6 s on 4 vCPUs (Intel Xeon).", "BoltzTraP2, band interpolation and search for valleys (10 atoms, 10 bands, 71 irreducible k-points): 3 s on 4 vCPUs (Intel Xeon).", "Together these used 42 vCPU-minutes."]}}